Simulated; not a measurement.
{"formula": "HgBeSe2", "space_group": "Pna2_1", "property": "point defect", "of": {"defect": "interstitial Se"}, "method": {"name": "r²SCAN supercell at one k-point, searched from several starting structures in PBEsol, corrected for its size, and set against HSE06's band edges", "program": "VASP 6.6.1, with our DFT code for the band edges and the permittivity, and pydefect 0.10.1 for the correction"}, "notes": ["Charges from +2 to −2 were calculated, in a supercell of 48 atoms whose images lie 9.5 Å apart. There, at one mean-value k-point, away from Γ, VASP relaxed 16 defect structures with PBEsol, and then, with r²SCAN, the best at each charge that the defect held. A relaxation stops, often at its first step in the second functional, once it is predicted to gain under 4 meV more in the first or 8 meV in the second, and that gain is counted. One that runs out of steps may have up to 50 meV left. The size correction (after Kumagai and Oba) uses a static permittivity of 13.3 to 14.6 by axis.", "The remaining notes are on the crystal's structure and ground state.", "The gap in r²SCAN is typically 20 to 30% too narrow, by our tests.", "With spin–orbit coupling a gap in r²SCAN is usually too narrow, so it needn't be nearer the real one than the gap without."], "caution": "Some of these results are doubtful; see the notes after them.", "structure": {"cell": {"a": 6.797, "b": 8.027, "c": 6.567}, "sites": [["Hg", "4a", 0.0879, 0.1249, 0], ["Be", "4a", 0.0712, 0.6256, 0.0068], ["Se", "4a", 0.0536, 0.5962, 0.6653], ["Se", "4a", 0.1103, 0.1527, 0.5978]], "relaxed_in": "r²SCAN", "starting_structure": "a calculated one from the Alexandria database"}, "values": {"host_band_gap_eV": 1.92, "stable_charges": [2, 1, 0], "transition_levels": [{"charges": "+2/+1", "above_valence_band_eV": 0.38, "below_conduction_band_eV": 1.54}, {"charges": "+1/0", "above_valence_band_eV": 0.55, "below_conduction_band_eV": 1.37}], "formation_energy_with_fermi_level_at_valence_band_top_eV": {"+2": 1.06, "+1": 1.44, "0": 1.99, "-1": 4.7, "-2": 6.38}, "formation_energy_with_fermi_level_in_mid_gap_eV": 1.99, "growth_for_these_energies": {"favours_the_defect": "most", "chemical_potentials_from_elements_at_0_K_eV": {"Se": 0.0}, "in_equilibrium_with": ["the phases into which the crystal would decompose, in its place", "elemental Se"]}, "opposite_growth": {"chemical_potentials_from_elements_at_0_K_eV": {"Se": -0.52}, "in_equilibrium_with": ["the phases into which the crystal would decompose, in its place", "elemental Hg", "solid HgSe from the Materials Project"], "adds_to_formation_energy_eV": 0.52}, "unpaired_electrons": {"+2": 0, "+1": 1, "0": 0}, "capture_of_a_carrier": {"charge_before": 1, "captures": "electron", "zero_phonon_line_eV": 1.37, "relaxation_energy_eV": 0.36, "mean_phonon_energy_meV": 29, "huang_rhys_factor": 12.6, "classical_barrier_to_nonradiative_capture_eV": 0.7, "emission_peak_if_radiative_eV": 1.01, "emission_width_at_300_K_eV": 0.34}}, "ground_state": {"method": "r²SCAN", "program": "our DFT code", "energy_above_hull_meV_per_atom": 30, "magnetic_order": "none"}, "notes_on_the_results": {"notes": ["Aligned by the mean electrostatic potential, HSE06's valence-band top lies 0.29 eV below r²SCAN's, and its conduction-band bottom 0.18 eV above r²SCAN's, whose gap is 1.45 eV with the supercell's settings. These values leave out spin–orbit coupling, which narrows the ground state's gap by 0.10 eV. Unless it is said below, a deep level stays put while those edges move, so its depth changes by that edge's shift.", "No negative state was found to be stable in the gap (though the crossing (0/−2) lies only 0.28 eV inside the conduction band).", "At a charge of 0, it has 2 Se at 2.42 to 2.73 Å, 2 Hg at 2.56 to 2.74 Å and 1 Be at 2.92 Å, and one Se atom has moved 0.8 Å away from it. At a charge of +1, with one unpaired electron and 72% of the atoms' spin on three Se, it has 2 Se at 2.36 to 2.73 Å and 2 Hg at 2.64 to 2.84 Å, and 2 Hg atoms have moved 0.7 to 0.8 Å away from it. At a charge of +2, it has 3 Se at 2.35 to 2.63 Å and 1 Hg at 2.70 Å, and one Hg atom has moved 0.9 Å away from it.", "At a charge of −2 it or the atoms near it can rearrange, but the best such structure that was found misses being stable by 0.56 eV where it comes nearest: it has 1 Be at 2.19 Å and 2 Hg at 2.46 to 2.53 Å, and one Se atom has moved 0.8 Å away from it.", "These energies put the crystal 30 meV per atom above its competing phases of other formulas, so it is taken as level with them, which narrows the chemical potentials' range or fixes them.", "At a charge of +1 the defect can capture an electron from the conduction-band bottom, which frees 1.37 eV. The atoms then move, by 5.5 amu^½ Å in mass-weighted distance, and give 0.36 eV to phonons, so the emission peaks at 1.01 eV. Of that relaxation, 0.10 eV is the correction for the cell's size, mostly for the ions' polarisation beyond it. The motion and its forces are only those within the cell. By the forces that set off that motion, the phonons' mean energy is 29 meV, and so the Huang–Rhys factor is 13. That makes the band 0.24 eV wide at half its height in the cold, and 0.34 eV at 300 K. The two states' parabolas cross 0.70 eV up, which is the classical barrier to capture without light. Any error in HSE06's gap passes into these energies. Stiff modes rule the phonons' mean energy, so the Huang–Rhys factor is a lower bound. In our tests in GaN, this method's emission peaks were 0.15 to 0.9 eV too low.", "The charge +1 is stable by only 0.09 eV, which is within this method's error, so it may not be stable at all. Each charge's spin was chosen at a k-point that splits degenerate levels, and in PBEsol unless another came close there, so a higher one may be the true one. Only its likeliest places were calculated, so a lower one may have been missed. Only the nearest neighbours are listed, so longer bonds may be left out."], "on_the_method": {"known_error": "This sort of defect wasn't checked systematically, but donors' levels deeper than 0.1 eV were 0.4 eV from measured ones on average, and anion vacancies' 0.6 eV; formation energies were 0.5 eV off for Schottky and Frenkel pairs, nearly all in halides, and a like calculation of neutral oxygen vacancies was 0.8 eV off."}}, "run_times": {"this_property": ["Our DFT code, r²SCAN single point (16 atoms, 36 k-points): 16 s on 4 vCPUs (AMD EPYC).", "Our DFT code, HSE06 single point (16 atoms, 54 k-points): 5.3 min on 16 vCPUs (Intel Xeon).", "Our DFT code, r²SCAN single point with band energies (16 atoms, 54 k-points, bands at 4 k-points): 27 s on 4 vCPUs (AMD EPYC).", "Our DFT code, r²SCAN DFPT Γ-point phonons, permittivity and Born charges with their ground state (16 atoms, 72 k-points, further k-points of its own for the field's response): 3.0 min on 16 vCPUs (AMD EPYC).", "pydefect, finite-size charge corrections, 16 runs: 2 to 3 s each on 4 vCPUs (AMD EPYC), summing to 44 s.", "Its runs, timed or not, include those on the perfect crystal, and any on an element, but not those behind its hull of competing phases."]}}